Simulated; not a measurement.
{"formula": "La3ZrSb5", "space_group": "P6_3/mcm", "property": "Mössbauer parameters", "of": {"nucleus": "121Sb"}, "method": {"name": "r²SCAN+rVV10", "program": "dft", "known_error": "In our tests its isomer shifts missed 16 measured ones by 0.5 mm/s on average, and its quadrupole couplings missed 83 measured ones of various elements, three of them Sb's, by 10% in the median."}, "notes": ["The parameters are for atoms at rest. Velocities are for the γ ray of 37.13 keV. The coupling is eQVzz, for the ground level's tabulated quadrupole moment Q of −543 mb (Stone, IAEA, INDC(NDS)-0833, 2021). A site's number counts its element's sites in the structure's order.", "The isomer shift is against InSb, from the density at the nucleus by a straight line that is fitted to the measured shifts of 16 sites. In our tests that line put InSb itself at +0.47 mm/s, and not at zero. How well it ranks similar crystals hasn't been tested.", "Spin–orbit coupling is left out, which can move the gradients at and beside Sb. In our tests it moved some heavy elements' by next to nothing, and Bi's in Bi₂Se₃ by over half."], "caution": "Some of these results are doubtful; see the notes after them.", "structure": {"cell": {"a": 9.634, "c": 6.373}, "sites": [["La", "6g", 0.3829, 0, 0.25], ["Zr", "2b", 0, 0, 0], ["Sb", "4d", "1/3", "2/3", 0], ["Sb", "6g", 0.7414, 0, 0.25]], "relaxed_in": "r²SCAN+rVV10", "starting_structure": "a calculated one from the Materials Project"}, "values": {"sites": {"Sb1": {"isomer_shift_mm_per_s": -0.18, "quadrupole_coupling_mm_per_s": -15.11, "Vzz_1e21_V_per_m2": 34.5, "asymmetry": 0, "Vzz_axis": "along c (towards a neighbouring Sb)"}, "Sb2": {"isomer_shift_mm_per_s": 0.66, "quadrupole_coupling_mm_per_s": -2.3, "Vzz_1e21_V_per_m2": 5.24, "asymmetry": 0.63, "Vzz_axis": "along c"}}, "mean_isomer_shift_mm_per_s": 0.32}, "ground_state": {"method": "r²SCAN+rVV10", "program": "dft", "energy_above_hull_meV_per_atom": 0, "magnetic_order": "none"}, "notes_on_the_results": {"notes": ["At Sb2, a coarser mesh of k-points changes the quadrupole coupling by 0.19 mm/s.", "By Löwdin's projections, Sb1's valence shell holds 1.62 s and 3.56 p electrons, of which the p orbital along the axis of Vzz holds 0.97 electrons, and the two across it 1.30 each on average; Sb2's valence shell holds 1.56 s and 3.68 p electrons, of which the p orbital along the axis of Vzz holds 1.21 electrons, and the two across it 1.24 each on average. These counts move charge from anions to cations, so they compare only between sites with like neighbours, and to about 0.03 electron. In our tests such counts followed large changes of a gradient, but not always those of about 10%. In a few test crystals an s electron was worth about −19 mm/s of shift, and a p electron +1."]}, "run_times": {"this_property": ["r²SCAN+rVV10 single point with electric field gradients, 2 runs (18 atoms): 14 s (200 k-points) and 26 s (490 k-points) on 16 vCPUs (AMD EPYC).", "r²SCAN+rVV10 single point (18 atoms, 200 k-points): 23 s on 16 vCPUs (AMD EPYC).", "Together these used 17 vCPU-minutes."]}}